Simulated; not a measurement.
{"material": "amorphous Ta₀.₉Hf₀.₁O₂.₄₅ on Si₃Ge", "family": "amorphous insulators on silicon, germanium and other cubic channels", "design": {"channel": "Si3Ge", "host": "Ta", "guest": "Hf", "share": 0.1, "nitrogen": 0}, "what": "one cell of amorphous Ta₀.₉Hf₀.₁O₂.₄₅", "formula": "Hf3Ta26O71", "method": "Quenched from the melt with the learned potential PET-MAD, which also gave the vibrations, and relaxed with its cell in r²SCAN (our DFT code). The gap with vibrations is from one snapshot, so its difference from the gap at rest is noisy. A gap is at Γ. It passes over one filled level for every 20 anions, and up to as many empty ones that are spread over fewer than ten atoms. The optical permittivity is from r²SCAN in VASP.", "check_against_measurements": {"summary": "This method failed its check, against internal photoemission from one group on 12 channels and photoemission from seven groups on silicon. Between channels, a change in the insulator's conduction edge over the channel's valence edge was 0.68 eV off (root mean square), where 0.5 was allowed and predicting no change gives 0.70. A change of insulator was 0.69 eV off for electrons, against 0.64, and 0.87 for holes, against 0.92. Without silica, both were about twice as far off as predicting no change. Against internal photoemission, the conduction edges of insulators other than silica lay 0.5 eV too low on silicon, on average, and 0.5 eV too high on germanium. Barriers for holes were 0.7 eV too high on average, and Al₂O₃'s and HfO₂'s on silicon 0.9 to 2.3 eV too high. Nine of the alloy channels weren't compared, SiGe among them. The channel's gap, which the barrier for electrons subtracts, is unchecked, as are the density, the permittivity and the bonds.", "properties": {}}, "caveats": ["By our own rule, a cell is partly crystallised if its cations' strongest Bragg peak is over half a perfect crystal's. Glassy ones have 0.15 to 0.4 of it, and some lie between.", "The hybrid's gaps of these glasses can miss those of real films by about 2 eV either way. Silica's is 9.9 eV against a measured 8.9 (Afanas'ev and Stesmans, 2000)."], "quench_ps": 14.1, "partly_crystallised": false, "density_g_cm3": 7.461, "optical_permittivity_zz": 4.105, "gap_ev": {"r2scan": 4.026, "hse06": 5.085, "dielectric_dependent_pbe0": 5.795, "dielectric_dependent_pbe0_with_vibrations": 5.235}, "cations": {"Hf": {"anions_around": 6.333, "median_bond_angstrom": 2.106}, "Ta": {"anions_around": 5.731, "median_bond_angstrom": 1.964}}, "largest_force_left_ev_angstrom": 0.03, "structure_from_learned_potential": {"lattice_angstrom": [[11.473, 0.0, 0.0], [0.0, 11.473, 0.0], [0.0, 0.0, 11.473]], "sites_fractional": [["O", 0.6843, 0.8303, 0.8146], ["Ta", 0.0482, 0.0422, 0.9198], ["Ta", 0.2841, 0.2977, 0.2254], ["O", 0.0238, 0.1889, 0.0174], ["Ta", 0.4096, 0.6936, 0.7057], ["O", 0.9116, 0.6285, 0.3936], ["O", 0.6716, 0.2058, 0.4297], ["Ta", 0.3856, 0.0028, 0.243], ["O", 0.3468, 0.5508, 0.9645], ["O", 0.7062, 0.0354, 0.693], ["Ta", 0.3749, 0.0563, 0.9287], ["O", 0.2252, 0.3308, 0.0798], ["O", 0.693, 0.5303, 0.524], ["O", 0.0561, 0.693, 0.936], ["O", 0.4676, 0.6185, 0.1578], ["Ta", 0.8083, 0.9671, 0.2648], ["O", 0.9807, 0.4481, 0.0043], ["O", 0.2835, 0.1357, 0.2105], ["Ta", 0.0511, 0.9217, 0.6309], ["O", 0.4273, 0.0186, 0.7776], ["O", 0.5223, 0.3388, 0.5558], ["Ta", 0.7668, 0.5423, 0.3642], ["O", 0.1276, 0.8147, 0.2442], ["O", 0.043, 0.9248, 0.0421], ["O", 0.5613, 0.6165, 0.7453], ["O", 0.4171, 0.3927, 0.1377], ["O", 0.6791, 0.9116, 0.3306], ["O", 0.7142, 0.2466, 0.0416], ["O", 0.8384, 0.3825, 0.3917], ["Ta", 0.1636, 0.2929, 0.4835], ["O", 0.2318, 0.46, 0.5341], ["O", 0.8572, 0.051, 0.9004], ["O", 0.7603, 0.0085, 0.1142], ["O", 0.1572, 0.6672, 0.4234], ["O", 0.1783, 0.3594, 0.8699], ["O", 0.8538, 0.6458, 0.7788], ["Ta", 0.1033, 0.7773, 0.0855], ["O", 0.8615, 0.0999, 0.3422], ["Ta", 0.5908, 0.9498, 0.7626], ["O", 0.2619, 0.7641, 0.0617], ["O", 0.2653, 0.6047, 0.7254], ["O", 0.1588, 0.3428, 0.3185], ["O", 0.016, 0.1659, 0.7978], ["Ta", 0.0225, 0.3153, 0.9163], ["Ta", 0.5538, 0.7809, 0.3379], ["O", 0.4696, 0.0854, 0.5423], ["O", 0.4925, 0.8461, 0.6697], ["Ta", 0.5801, 0.4764, 0.6246], ["Ta", 0.8478, 0.1508, 0.7401], ["O", 0.5401, 0.3901, 0.9395], ["Ta", 0.4073, 0.6876, 0.0125], ["O", 0.9061, 0.8413, 0.2653], ["O", 0.5826, 0.0166, 0.9291], ["Ta", 0.5094, 0.2097, 0.4442], ["O", 0.3105, 0.51, 0.3244], ["O", 0.7574, 0.5013, 0.9571], ["Ta", 0.0119, 0.651, 0.783], ["O", 0.8137, 0.519, 0.2003], ["O", 0.2115, 0.0627, 0.9121], ["O", 0.3682, 0.3949, 0.7742], ["O", 0.0587, 0.5003, 0.7487], ["O", 0.0113, 0.6507, 0.1563], ["Ta", 0.3033, 0.6013, 0.4642], ["Ta", 0.2235, 0.4371, 0.7165], ["O", 0.328, 0.752, 0.5606], ["O", 0.8733, 0.3121, 0.8405], ["Hf", 0.3556, 0.3743, 0.9576], ["O", 0.8149, 0.7054, 0.0117], ["Ta", 0.4675, 0.4931, 0.261], ["Ta", 0.7188, 0.0974, 0.9799], ["O", 0.2831, 0.1967, 0.4606], ["Hf", 0.3704, 0.9392, 0.5445], ["Ta", 0.8868, 0.5727, 0.0705], ["Ta", 0.0237, 0.7483, 0.3602], ["O", 0.699, 0.1949, 0.8311], ["O", 0.3841, 0.7583, 0.855], ["O", 0.0538, 0.7547, 0.6662], ["O", 0.4299, 0.3177, 0.3343], ["Ta", 0.8441, 0.234, 0.4469], ["O", 0.434, 0.5588, 0.5833], ["O", 0.6706, 0.4122, 0.7438], ["Ta", 0.6889, 0.3586, 0.9028], ["O", 0.6188, 0.466, 0.3111], ["O", 0.1582, 0.2984, 0.65], ["O", 0.6909, 0.6844, 0.3317], ["O", 0.0115, 0.226, 0.467], ["Hf", 0.6999, 0.6687, 0.878], ["O", 0.0109, 0.862, 0.4747], ["O", 0.3819, 0.9767, 0.0689], ["O", 0.0468, 0.9298, 0.8016], ["O", 0.9303, 0.0354, 0.6378], ["O", 0.3127, 0.949, 0.3777], ["O", 0.4565, 0.6472, 0.3804], ["O", 0.5102, 0.8633, 0.4617], ["O", 0.499, 0.0963, 0.3024], ["O", 0.4101, 0.205, 0.9617], ["O", 0.4732, 0.8539, 0.2174], ["O", 0.5667, 0.7027, 0.9796], ["O", 0.2014, 0.971, 0.6071], ["O", 0.8219, 0.2466, 0.6109]]}, "structure_after_r2scan": {"lattice_angstrom": [[11.114, -0.216, -0.198], [-0.216, 10.946, -0.588], [-0.198, -0.588, 11.704]], "sites_fractional": [["O", 0.6807, 0.8669, 0.8351], ["Ta", 0.0457, 0.0258, 0.9106], ["Ta", 0.2704, 0.2975, 0.2157], ["O", 0.0244, 0.1711, 0.0248], ["Ta", 0.4126, 0.7098, 0.7192], ["O", 0.9415, 0.6335, 0.3846], ["O", 0.6693, 0.2039, 0.4285], ["Ta", 0.3367, 0.9729, 0.2443], ["O", 0.3628, 0.5861, 0.0024], ["O", 0.7207, 0.0257, 0.6639], ["Ta", 0.3831, 0.0472, 0.9331], ["O", 0.1975, 0.338, 0.0766], ["O", 0.7113, 0.5381, 0.5378], ["O", 0.0103, 0.6713, 0.9468], ["O", 0.5395, 0.6071, 0.1949], ["Ta", 0.8068, 0.9494, 0.2378], ["O", 0.9626, 0.4373, 0.0321], ["O", 0.2636, 0.121, 0.2012], ["Ta", 0.0589, 0.8978, 0.6223], ["O", 0.4387, 0.0482, 0.7804], ["O", 0.5197, 0.3525, 0.5371], ["Ta", 0.7831, 0.5441, 0.3783], ["O", 0.1623, 0.8431, 0.2219], ["O", 0.0179, 0.9323, 0.038], ["O", 0.5641, 0.6299, 0.765], ["O", 0.4088, 0.3957, 0.1342], ["O", 0.6568, 0.8788, 0.2529], ["O", 0.7292, 0.2681, 0.0327], ["O", 0.8611, 0.3846, 0.4077], ["Ta", 0.1664, 0.2894, 0.4789], ["O", 0.2146, 0.4702, 0.5355], ["O", 0.8572, 0.0448, 0.8814], ["O", 0.7937, 0.0279, 0.1049], ["O", 0.1944, 0.6722, 0.3823], ["O", 0.1673, 0.3909, 0.8782], ["O", 0.83, 0.6669, 0.7758], ["Ta", 0.0881, 0.7876, 0.073], ["O", 0.8402, 0.0762, 0.3486], ["Ta", 0.5989, 0.9812, 0.7581], ["O", 0.2276, 0.7778, 0.0018], ["O", 0.2635, 0.6287, 0.745], ["O", 0.143, 0.3174, 0.316], ["O", 0.0351, 0.1626, 0.8103], ["Ta", 0.0324, 0.3098, 0.944], ["Ta", 0.5552, 0.7538, 0.3122], ["O", 0.478, 0.086, 0.544], ["O", 0.5045, 0.8565, 0.6626], ["Ta", 0.5902, 0.4874, 0.6277], ["Ta", 0.8553, 0.1431, 0.7358], ["O", 0.5349, 0.3829, 0.936], ["Ta", 0.4066, 0.7525, 0.0291], ["O", 0.9272, 0.8444, 0.2542], ["O", 0.5742, 0.0382, 0.954], ["Ta", 0.4998, 0.1981, 0.4336], ["O", 0.3164, 0.4665, 0.3254], ["O", 0.7522, 0.5207, 0.9502], ["Ta", 0.9925, 0.6778, 0.7796], ["O", 0.808, 0.5409, 0.2078], ["O", 0.2128, 0.0214, 0.905], ["O", 0.358, 0.4159, 0.787], ["O", 0.0443, 0.519, 0.7447], ["O", 0.0245, 0.655, 0.166], ["Ta", 0.3121, 0.5905, 0.4631], ["Ta", 0.2078, 0.4509, 0.7259], ["O", 0.3239, 0.7449, 0.5683], ["O", 0.8759, 0.3003, 0.8523], ["Hf", 0.3479, 0.3985, 0.9637], ["O", 0.8111, 0.7352, 0.0425], ["Ta", 0.4889, 0.4719, 0.2712], ["Ta", 0.7307, 0.1047, 0.9812], ["O", 0.3046, 0.211, 0.4597], ["Hf", 0.3721, 0.9336, 0.5391], ["Ta", 0.8768, 0.5833, 0.0781], ["Ta", 0.0532, 0.7488, 0.3343], ["O", 0.6854, 0.1729, 0.8226], ["O", 0.4053, 0.8076, 0.8651], ["O", 0.0333, 0.7259, 0.6297], ["O", 0.442, 0.2872, 0.3028], ["Ta", 0.8444, 0.2295, 0.4533], ["O", 0.4348, 0.5637, 0.598], ["O", 0.6663, 0.4018, 0.7389], ["Ta", 0.6858, 0.3596, 0.893], ["O", 0.6453, 0.438, 0.3212], ["O", 0.1575, 0.2986, 0.6449], ["O", 0.7006, 0.6926, 0.3767], ["O", 0.0159, 0.2012, 0.464], ["Hf", 0.6987, 0.7053, 0.8984], ["O", 0.0424, 0.8704, 0.459], ["O", 0.3856, 0.9531, 0.066], ["O", 0.0294, 0.8742, 0.8012], ["O", 0.9466, 0.0219, 0.6454], ["O", 0.2844, 0.9525, 0.3926], ["O", 0.4699, 0.6141, 0.3942], ["O", 0.4914, 0.848, 0.4302], ["O", 0.4727, 0.058, 0.3044], ["O", 0.3732, 0.2083, 0.9724], ["O", 0.4122, 0.8025, 0.2028], ["O", 0.5695, 0.7433, 0.0082], ["O", 0.2157, 0.9566, 0.6333], ["O", 0.8379, 0.2448, 0.615]]}, "run_times": ["r²SCAN and HSE06 on the channel's crystal in our DFT code (8 atoms): 120 s on 16 vCPUs (Intel Xeon).", "melt, quench and vibrations of the glass with PET-MAD, 6 runs (100 atoms): 1,590 to 1,985 s each on 4 vCPUs (AMD EPYC).", "r²SCAN relaxation of the glass in our DFT code, 6 runs (100 atoms): 165 to 435 s each on 16 vCPUs (AMD EPYC, Intel Xeon).", "levels of the glass in our DFT code, once with HSE06 and twice with dielectric-dependent PBE0, 6 runs (100 atoms): 236 to 501 s each on 16 vCPUs (AMD EPYC).", "melt and quench of the insulator on the channel with PET-MAD, 10 runs (211 atoms): 512 to 1,858 s each on 16 vCPUs (AMD EPYC, Intel Xeon).", "r²SCAN relaxation of the stack in our DFT code, 10 runs (211 atoms): 133 to 450 s each on 16 vCPUs (AMD EPYC, Intel Xeon)."]}